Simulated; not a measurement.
{"formula": "Sc2CoGeSi", "space_group": "C2/m", "property": "electric field gradients and quadrupole couplings", "method": {"name": "r²SCAN", "program": "dft", "known_error": "In our tests on 74 crystals, none a known magnet or with a U, 83 quadrupole couplings lay typically 10% from the measured ones, but small ones can be far off, and in four salts with nearly degenerate d orbitals Fe's Mössbauer splittings were mostly 1.6 to 3 times too large."}, "notes": ["The gradients are for atoms at rest. Vzz is the tensor's principal value of largest size. A coupling is the size of eQVzz/h, for the isotope's tabulated quadrupole moment Q (Stone, IAEA, INDC(NDS)-0833, 2021). A site's number counts its element's sites in the structure's order.", "The gradients are those of the magnetic state, whose order, uneven filling of the orbitals or slight distortion can give a site a gradient or an asymmetry that the structure's symmetry forbids. Where it makes a site's atoms differ, the largest is given. An NQR line leaves out the hyperfine field of that order, which would split it.", "The remaining notes are on the crystal's structure and ground state.", "r²SCAN puts the magnetic metals Cr, Fe and Co too low in energy beside many of their compounds, so one that has been made can seem unstable, most of all where that element is among its competing phases.", "r²SCAN can give a metal moments that are too large, or that the real one lacks, and can choose the wrong order."], "caution": "Some of these results are doubtful; see the notes after them.", "values": {"sites": {"Sc1": {"Vzz_1e21_V_per_m2": -0.77, "asymmetry": 0.26, "Vzz_axis": "towards a neighbouring Co", "isotope": "45Sc", "quadrupole_coupling_size_MHz": 4.1, "highest_NQR_line_MHz": 0.872}, "Sc2": {"Vzz_1e21_V_per_m2": -2.17, "asymmetry": 0.72, "Vzz_axis": "towards a neighbouring Si", "isotope": "45Sc", "quadrupole_coupling_size_MHz": 11.5, "highest_NQR_line_MHz": 2.33}, "Co": {"Vzz_1e21_V_per_m2": 4.35, "asymmetry": 0.5, "isotope": "59Co", "quadrupole_coupling_size_MHz": 44.2, "highest_NQR_line_MHz": 9.22}, "Ge": {"Vzz_1e21_V_per_m2": 9.82, "asymmetry": 0.19, "isotope": "73Ge", "quadrupole_coupling_size_MHz": 46.5, "highest_NQR_line_MHz": 7.73}, "Si": {"Vzz_1e21_V_per_m2": -2.71, "asymmetry": 0.7}}}, "structure": {"cell": {"a": 9.858, "b": 3.974, "c": 9.547, "beta": 118.65}, "sites": [["Sc", "4i", 0.0026, 0, 0.3333], ["Sc", "4i", 0.1829, 0, 0.1089], ["Co", "4i", 0.2703, 0, 0.622], ["Ge", "4i", 0.4813, 0, 0.1271], ["Si", "4i", 0.3541, 0, 0.4315]], "relaxed_in": "r²SCAN", "starting_structure": "a calculated one, made by putting other elements into a structure from the Materials Project or the Crystallography Open Database and relaxing it with the learned potential PET-OMat"}, "ground_state": {"method": "r²SCAN", "program": "dft", "energy_above_hull_meV_per_atom": 3, "magnetic_order": "antiferromagnetic", "kind_of_order_is_decided_in_this_method": false}, "notes_on_the_results": {"notes": ["At Co, Ge and Si, a coarser mesh of k-points may change the gradient by up to a quarter, or by 0.04 × 10²¹ V/m² where it is small.", "The remaining notes are on the crystal's structure and ground state.", "The magnetic order is undecided, since the lowest states are too close to rank with confidence."]}, "run_times": {"this_property": ["r²SCAN single point with electric field gradients, 2 runs (20 atoms, spin-polarised): 81 s (270 k-points) and 2.5 min (640 k-points) on 16 vCPUs (AMD EPYC)."]}}